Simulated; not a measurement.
{"formula": "ScPt2Ga2", "space_group": "P2_1/m", "property": "plasma frequency and Fermi velocity", "method": {"name": "r²SCAN", "program": "The DFT code and BoltzTraP2 26.3.1", "known_error": "In our tests on 28 metals, its plasma frequencies missed the measured ones by 13% in the median and were mostly too high, most of all in the magnets Fe and FeSn, at 1.7 and 2.6 times the measured."}, "notes": ["BoltzTraP2 interpolated the bands from 2440 irreducible k-points. The sums over the Fermi surface are at 300 K, without spin–orbit coupling. The plasma frequency is Drude's, unscreened. All electrons are taken to have one mean free path λ, which isn't calculated. Correlations that make electrons heavier are left out."], "structure": {"cell": {"a": 4.887, "b": 4.416, "c": 8.293, "beta": 103.57}, "sites": [["Sc", "2e", 0.1372, 0.25, 0.2805], ["Pt", "2e", 0.1106, 0.25, 0.9098], ["Pt", "2e", 0.6789, 0.25, 0.5032], ["Ga", "2e", 0.2322, 0.25, 0.6348], ["Ga", "2e", 0.6335, 0.25, 0.9585]], "relaxed_in": "r²SCAN", "starting_structure": "a calculated one from the Alexandria database"}, "values": {"plasma_frequency_eV": 3.38, "rms_fermi_velocity_1e5_m_per_s": 4.87, "resistivity_times_mean_free_path_1e-16_ohm_m2": 22.3, "lowest_plasma_frequency_eV": 2.23, "highest_plasma_frequency_eV": 4.2, "resistivity_times_mean_free_path_along_best_axis_1e-16_ohm_m2": 14.7, "resistivity_times_mean_free_path_along_worst_axis_1e-16_ohm_m2": 46.3}, "ground_state": {"method": "r²SCAN", "program": "dft", "energy_above_hull_meV_per_atom": 80, "magnetic_order": "none"}, "notes_on_the_results": {"notes": ["The plasma frequency is 4.20 eV along b, 3.41 at 10° from a and 2.23 at 10° from the normal to the ab plane, with a root mean square of 3.38. On their own k-mesh, these sums have 0.32 states per eV and atom at the Fermi level.", "The resistivity times λ is 14.7 × 10⁻¹⁶ Ω m² along b, 22.2 at 13° from a and 46.3 at 13° from the normal to the ab plane, with a harmonic mean of 22.3."]}, "run_times": {"this_property": ["r²SCAN single point with band energies, 8 runs (10 atoms, 270 k-points): from 14 s (bands at 348 k-points) to 27 s (bands at 1,220 k-points) on 16 vCPUs (AMD EPYC), summing to 2.6 min.", "BoltzTraP2, band interpolation and Boltzmann transport, 4 runs (10 atoms): from 3 s (5 bands, 140 irreducible k-points) to 30 s (6 bands, 2,440 irreducible k-points) on 4 vCPUs (AMD EPYC), summing to 42 s.", "Together these used 44 vCPU-minutes."]}}